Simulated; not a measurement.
{"formula": "Ba2PdSn", "space_group": "R3m", "property": "electric field gradients and quadrupole couplings", "method": {"name": "r²SCAN+rVV10", "program": "our DFT code", "known_error": "In our tests on 74 crystals, none a known magnet or with a U, 83 quadrupole couplings lay typically 10% from the measured ones, but small ones can be far off, and in four salts with nearly degenerate d orbitals Fe's Mössbauer splittings were mostly 1.6 to 3 times too large."}, "notes": ["The gradients are for atoms at rest. Vzz is the tensor's principal value of largest size. A coupling is the size of eQVzz/h, for the isotope's tabulated quadrupole moment Q (Stone, IAEA, INDC(NDS)-0833, 2021). A site's number counts its element's sites in the structure's order.", "Spin–orbit coupling is left out, which can move the gradients at and beside Sn. In our tests it moved some heavy elements' by next to nothing, and Bi's in Bi₂Se₃ by over half.", "The gradient at Pd is what is left of large parts that cancel. In our repeats of gradients over 0.3 × 10²¹ V/m² that passed our other checks, our DFT code's and VASP's sizes differed by over a quarter at 3 of 36 sites of Pd and 12 of 55 of Pt.", "The gradients are those of the magnetic state, whose order, uneven filling of the orbitals or slight distortion can give a site a gradient or an asymmetry that the structure's symmetry forbids. Where it makes a site's atoms differ, the largest is given. An NQR line leaves out the hyperfine field of that order, which would split it."], "caution": "Some of these results are doubtful; see the notes after them.", "structure": {"cell": {"a": 4.73, "c": 26.259}, "sites": [["Ba", "3a", 0, 0, 0], ["Ba", "3a", 0, 0, 0.1623], ["Pd", "3a", 0, 0, 0.4142], ["Sn", "3a", 0, 0, 0.7481]], "relaxed_in": "r²SCAN+rVV10", "starting_structure": "a calculated one from the Alexandria database"}, "values": {"sites": {"Ba1": {"Vzz_1e21_V_per_m2": 0.9, "asymmetry": 0.0, "Vzz_axis": "along c", "isotope": "137Ba", "quadrupole_coupling_size_MHz": 5.13, "highest_NQR_line_MHz": 2.56}, "Ba2": {"Vzz_1e21_V_per_m2": 1.26, "asymmetry": 0.0, "Vzz_axis": "along c", "isotope": "137Ba", "quadrupole_coupling_size_MHz": 7.19, "highest_NQR_line_MHz": 3.59}, "Pd": {"Vzz_1e21_V_per_m2": 10.8, "asymmetry": 0.0, "isotope": "105Pd", "quadrupole_coupling_size_MHz": 173, "highest_NQR_line_MHz": 51.8}, "Sn": {"Vzz_1e21_V_per_m2": -1.93, "asymmetry": 0.0}}}, "ground_state": {"method": "r²SCAN+rVV10", "program": "our DFT code", "energy_above_hull_meV_per_atom": 126, "magnetic_order": "ferromagnetic", "kind_of_order_is_decided_in_this_method": false}, "notes_on_the_results": {"notes": ["At Pd and Sn, a coarser mesh of k-points may change the gradient by up to a quarter, or by 0.04 × 10²¹ V/m² where it is small.", "The remaining notes are on the crystal's structure and ground state.", "The magnetic order is undecided, since no order with opposed spins was tried. DFT often gives a metal weak moments that the real one lacks, so this one's may not be real."]}, "run_times": {"this_property": ["Our DFT code, r²SCAN+rVV10 single point with electric field gradients, 2 runs (4 atoms, spin-polarised): 88 s (2,916 k-points) and 2.2 min (6,250 k-points) on 16 vCPUs (AMD EPYC)."]}}